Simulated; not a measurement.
{"formula": "CsSb2F11", "space_group": "P2_1/c", "property": "electric field gradients and quadrupole couplings", "method": {"name": "r²SCAN", "program": "dft", "known_error": "In our tests on 74 crystals, 83 quadrupole couplings of various elements lay typically 10% from the measured ones, and within 25% four times in five, though small ones can be far off."}, "notes": ["The gradients are for atoms at rest. Vzz is the tensor's principal value of largest size. A coupling is the size of eQVzz/h, for the isotope's tabulated quadrupole moment Q (Stone, IAEA, INDC(NDS)-0833, 2021). A site's number counts its element's sites in the structure's order.", "Spin–orbit coupling is left out, which can move the gradients at and beside Sb. In our tests it moved some heavy elements' by next to nothing, and Bi's in Bi₂Se₃ by over half.", "The remaining notes are on the crystal's structure and ground state.", "The gap of a halide in r²SCAN is typically 25 to 35% too narrow, by our tests."], "structure": {"cell": {"a": 7.73, "b": 14.263, "c": 9.558, "beta": 114.52}, "sites": [["Cs", "4e", 0.2358, 0.1297, 0.2248], ["Sb", "4e", 0.2223, 0.6947, 0.807], ["Sb", "4e", 0.2349, 0.0486, 0.7585], ["F", "4e", 0.0081, 0.6284, 0.8438], ["F", "4e", 0.0199, 0.7369, 0.6267], ["F", "4e", 0.0831, 0.5513, 0.1467], ["F", "4e", 0.1489, 0.0244, 0.9127], ["F", "4e", 0.1779, 0.7038, 0.4125], ["F", "4e", 0.2412, 0.5851, 0.706], ["F", "4e", 0.2871, 0.0862, 0.592], ["F", "4e", 0.3468, 0.1596, 0.8627], ["F", "4e", 0.3826, 0.6398, 0.9947], ["F", "4e", 0.4162, 0.7433, 0.2758], ["F", "4e", 0.4537, 0.5254, 0.3445]], "relaxed_in": "r²SCAN", "starting_structure": "a calculated one from the Materials Project"}, "values": {"sites": {"Cs": {"Vzz_1e21_V_per_m2": 4.45, "asymmetry": 0.48, "isotope": "133Cs", "quadrupole_coupling_size_MHz": 0.369, "highest_NQR_line_MHz": 0.077}, "Sb1": {"Vzz_1e21_V_per_m2": 12.1, "asymmetry": 0.14, "Vzz_axis": "towards a neighbouring F", "isotope": "121Sb", "quadrupole_coupling_size_MHz": 159, "highest_NQR_line_MHz": 47.6}, "Sb2": {"Vzz_1e21_V_per_m2": 12.8, "asymmetry": 0.12, "Vzz_axis": "towards a neighbouring F", "isotope": "121Sb", "quadrupole_coupling_size_MHz": 168, "highest_NQR_line_MHz": 50.2}, "F1": {"Vzz_1e21_V_per_m2": 16.6, "asymmetry": 0.18}, "F2": {"Vzz_1e21_V_per_m2": 16.6, "asymmetry": 0.02}, "F3": {"Vzz_1e21_V_per_m2": 16.7, "asymmetry": 0.04}, "F4": {"Vzz_1e21_V_per_m2": 16.3, "asymmetry": 0.01}, "F5": {"Vzz_1e21_V_per_m2": 16.6, "asymmetry": 0.05}, "F6": {"Vzz_1e21_V_per_m2": 16.6, "asymmetry": 0.06}, "F7": {"Vzz_1e21_V_per_m2": 17.1, "asymmetry": 0.05}, "F8": {"Vzz_1e21_V_per_m2": 16.7, "asymmetry": 0.08}, "F9": {"Vzz_1e21_V_per_m2": 16.8, "asymmetry": 0.08}, "F10": {"Vzz_1e21_V_per_m2": 16.5, "asymmetry": 0.04}, "F11": {"Vzz_1e21_V_per_m2": 16.3, "asymmetry": 0.03}}}, "ground_state": {"method": "r²SCAN", "program": "dft", "energy_above_hull_meV_per_atom": 0, "magnetic_order": "none"}, "notes_on_the_results": {"notes": ["By Löwdin's projections, Sb1's p orbital along the axis of Vzz holds 0.48 electrons, and the two across it 0.48 each on average; Sb2's p orbital along the axis of Vzz holds 0.48 electrons, and the two across it 0.48 each on average. These counts move charge from anions to cations, so they compare only between sites with like neighbours, and to about 0.03 electron. In our tests an imbalance of under 0.2 electron followed the gradient poorly."]}, "run_times": {"this_property": ["r²SCAN single point with electric field gradients (56 atoms, 48 k-points): 38 s on 16 vCPUs (AMD EPYC).", "r²SCAN single point (56 atoms, 48 k-points): 60 s on 16 vCPUs (AMD EPYC).", "Together these used 26 vCPU-minutes."]}}